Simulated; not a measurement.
{"formula": "K2CdPt2O6", "space_group": "C2/m", "property": "band gap", "method": {"name": "HSE06, without phonons or spin–orbit coupling, but for the values that name the coupling", "program": "dft", "known_error": "We have no test on such crystals, and in our tests on nine compounds of Pd, Pt or Ir without moments, none an oxide, fluoride or chloride, HSE06 missed the measured gap by 0.3 eV on average, either way."}, "notes": ["If this gap lies between the filled and the empty d levels of Pt, excitations within that shell can absorb light far below it.", "HSE06's band edges were sought on its k-mesh, at points where the ground state's bands lie at or near their edges, and where its own levels pointed to a narrower gap. So a place that symmetry doesn't fix is usually taken from those bands, and is only rough.", "The change that spin–orbit coupling makes to the gap is from HSE06 made self-consistent with it.", "Coordinates of k are in the reciprocal axes of the conventional cell."], "values": {"band_gap_eV": 3.18, "gap_type": "indirect", "valence_top_at": "zone-boundary point k = (0, 1, 0)", "conduction_bottom_at": "near k = (0.66, 0, −0.38)", "least_direct_gap_eV": 3.41, "least_direct_gap_at": "near k = (0.1, 1, 0.14)", "band_gap_with_spin_orbit_eV": 3.17, "least_direct_gap_with_spin_orbit_eV": 3.39}, "structure": {"cell": {"a": 5.5, "b": 9.697, "c": 6.289, "beta": 106.25}, "sites": [["K", "4g", 0, 0.1616, 0], ["Cd", "2c", 0, 0, 0.5], ["Pt", "4h", 0, 0.3343, 0.5], ["O", "4i", 0.3072, 0, 0.3254], ["O", "8j", 0.2327, 0.1817, 0.6718]], "relaxed_in": "r²SCAN", "starting_structure": "a guess, made by putting other elements into another crystal's structure, and relaxing or resizing it with learned potentials"}, "ground_state": {"method": "r²SCAN", "program": "dft", "energy_above_hull_meV_per_atom": 0, "band_gap_eV": 1.92, "band_gap_with_spin_orbit_eV": 1.88, "magnetic_order": "none"}, "run_times": {"this_property": ["HSE06 single point with band energies, 2 runs (11 atoms): 11 s (3×3×3 k-mesh, bands at 3 k-points) and 52 s (4×4×4 k-mesh, bands at 2 k-points) on 16 vCPUs (Intel Xeon).", "HSE06+SOC single point with band energies (11 atoms, 3×3×3 k-mesh, bands at 3 k-points): 46 s on 16 vCPUs (AMD EPYC).", "Together these used 29 vCPU-minutes."]}}